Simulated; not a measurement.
{"guest": "Pt", "face": "Ti₅Si₃(0001)", "about": "Pt in place of Si, from the face inwards. That bears on whether it gathers at the face of a growing film of Ti5Si3, or is buried in it. The face was cut from the crystal with a = 7.44, c = 5.10 Å, with Si and Ti outermost. In r²SCAN+rVV10 a thinner clean slab has a lower magnetic state, which isn't used.", "method": "Plane-wave PAW DFT in VASP 6.6.1, with its usual datasets at 450 eV. rev-vdW-DF2 made the structures, from the proposals of the learned potential PET-MAD. RPBE, BEEF-vdW and r²SCAN+rVV10 are single points on those, with all lengths scaled to each one's own lattice. The face is an ideal one, in a small cell with no other defect, and energies are electronic unless they say otherwise. The slab is Ti28Si18, 12.8 Å thick with its lowest 16 atoms held, in a cell of 0.48 nm² by 26.3 Å. Its k-mesh is 3×3 for structures and 5×5 for energies, which are extrapolated from a Gaussian smearing of 0.2 eV, and have a dipole correction. The slab's runs have no spin, and each state was tested for a magnet from one start in rev-vdW-DF2. Against rev-vdW-DF2's, lengths are +1.1% in RPBE, +0.2% in BEEF-vdW, +0.0% in r²SCAN+rVV10. The guest is counted from solid Pt, and the atom that it replaces from solid Si, which needn't be in equilibrium with this compound.", "search": "One Si atom was replaced in each of 3 of its planes. At each site, PET-MAD relaxed 32 starts up to 1.5 Å off the site, and DFT the lowest one or two that stayed within 2.4 Å of it and left the other atoms on theirs. Any structure in which whole planes of the film had slid was set aside, even if lower, since these values are for the unfaulted film. The guest may be lower between the atoms, on top of the face, or where a neighbour has filled the site, none of which is sought here, and nor is any barrier.", "known_errors": ["Our check against measurements, mostly quoted ones, had only lone atoms in pure metals, with no halogen and only two on a lattice site. It added the interstitials' zero-point energies. For the deepest H's energy against the enthalpy of solution in the bulk, in 14 cases (H), rev-vdW-DF2 was off by a mean 0.11 eV (24% of their mean size), and by 21% in the changes between them, which met our mark. The first figure is 42% in RPBE, 52% in BEEF-vdW and 23% in r²SCAN+rVV10. For the face's state against the deepest, beside the enthalpy of segregation, in 15 cases (C, S, Si and H), rev-vdW-DF2 was off by a mean 0.29 eV (23% of their mean size), and by 56% in the changes between them, which missed our mark. The first figure is 25% in RPBE, 25% in BEEF-vdW and 30% in r²SCAN+rVV10. Those on a lattice site were off by 0.70 eV (50%) and 0.75 eV (79%), against measurements that we had marked beforehand as weak.", "In random samples, the differences between a case's states and tops moved by a mean 0.01 eV (1% of their mean size) and at most 0.10 eV, in 174 cases, with two more k-points each way in rev-vdW-DF2. Lone atoms' formation energies then moved by a mean 0.01 eV (1% of their mean size) and at most 0.14 eV, in 171 cases. The Bader charges' grid wasn't tested.", "Our DFT code, a second code with its own datasets, differed on the energies between states and tops by a mean 0.02 eV (1% of their mean size) and at most 0.14 eV, in 122 cases, and in r²SCAN+rVV10 by a mean 0.02 eV (1% of their mean size) and at most 0.15 eV, in 122 cases. It didn't repeat the formation energies.", "On lattice sites, a larger slab moved those differences in rev-vdW-DF2 by a mean 0.11 eV (13% of their mean size) and at most 0.53 eV, in 18 cases, and the formation energies by a mean 0.09 eV (5% of their mean size) and at most 0.59 eV, in 20 cases.", "Between the atoms, a larger slab moved those differences in rev-vdW-DF2 by a mean 0.08 eV (4% of their mean size) and at most 0.37 eV, in 9 cases, and the formation energies by a mean 0.05 eV (4% of their mean size) and at most 0.20 eV, in 9 cases.", "With three times the starts, on the same potential, 1 of 119 states and 1 of 15 tops were new or over 0.05 eV lower."], "sites": [{"site_under_the_outermost_atoms_Å": 0.0, "the_guest_lies": "in the site", "formation_energy_eV": {"rev-vdW-DF2": 0.22, "RPBE": 0.13, "BEEF-vdW": 0.17, "r²SCAN+rVV10": 0.32, "range": "0.19 eV, 90% of their mean size", "signs": "agree"}, "energy_over_that_at_5.1_Å_eV": {"rev-vdW-DF2": -0.24, "RPBE": -0.29, "BEEF-vdW": -0.47, "r²SCAN+rVV10": -0.12, "range": "0.35 eV, 125% of their mean size", "signs": "agree"}, "in_rev-vdW-DF2": {"move_off_the_site_Å": 0.04, "height_over_the_clean_face's_outermost_atoms_Å": 0.04, "nearest_neighbours_Å": {"Ti": [2.53, 2.53, 2.57, 2.57, 2.83, 2.93]}, "bader_charge_e": -1.51, "largest_move_of_a_film_atom_Å": 0.24, "it_and_its_neighbours_Å": "Pt 0.00 0.00 0.04; Ti -1.37 -1.76 -1.15; Ti 2.21 0.31 -1.15; Ti 0.39 2.53 -0.17; Ti -2.39 0.93 -0.17; Ti -0.51 0.89 -2.59; Ti 1.46 -2.53 -0.25"}}, {"site_under_the_outermost_atoms_Å": 2.6, "the_guest_lies": "in the site", "formation_energy_eV": {"rev-vdW-DF2": 0.17, "RPBE": 0.13, "BEEF-vdW": 0.34, "r²SCAN+rVV10": 0.12, "range": "0.22 eV, 116% of their mean size", "signs": "agree"}, "energy_over_that_at_5.1_Å_eV": {"rev-vdW-DF2": -0.29, "RPBE": -0.29, "BEEF-vdW": -0.3, "r²SCAN+rVV10": -0.32, "range": "0.03 eV, 10% of their mean size", "signs": "agree"}, "in_rev-vdW-DF2": {"move_off_the_site_Å": 0.09, "height_over_the_clean_face's_outermost_atoms_Å": -2.54, "nearest_neighbours_Å": {"Ti": [2.53, 2.6, 2.6, 2.66, 2.66, 2.72, 2.79, 2.79, 2.84], "Si": [2.81, 2.94]}, "bader_charge_e": -2.02, "largest_move_of_a_film_atom_Å": 0.18, "it_and_its_neighbours_Å": "Pt 0.00 0.00 -2.54; Ti -1.08 0.00 -0.25; Ti 0.69 -2.15 -3.84; Ti 0.69 2.15 -3.84; Ti -2.12 1.61 -2.58; Ti -2.12 -1.61 -2.58; Ti 2.72 0.00 -2.65; Ti 0.74 -2.27 -1.08; Ti 0.74 2.27 -1.08; Si 1.53 0.00 -0.19; Ti -1.16 0.00 -5.13; Si 1.49 0.00 -5.07"}}, {"site_under_the_outermost_atoms_Å": 5.1, "the_guest_lies": "in the site", "formation_energy_eV": {"rev-vdW-DF2": 0.46, "RPBE": 0.42, "BEEF-vdW": 0.64, "r²SCAN+rVV10": 0.44, "range": "0.22 eV, 45% of their mean size", "signs": "agree"}, "in_rev-vdW-DF2": {"move_off_the_site_Å": 0.04, "height_over_the_clean_face's_outermost_atoms_Å": -5.09, "nearest_neighbours_Å": {"Ti": [2.62, 2.62, 2.63, 2.63, 2.66, 2.66, 2.74, 2.78, 2.79], "Si": [2.88, 2.97]}, "bader_charge_e": -2.05, "largest_move_of_a_film_atom_Å": 0.09, "it_and_its_neighbours_Å": "Pt 0.00 0.00 -5.09; Ti 0.35 2.60 -5.12; Ti -2.43 1.00 -5.11; Ti -1.51 -1.75 -3.83; Ti 2.27 0.44 -3.83; Ti -1.50 -1.75 -6.42; Ti 2.26 0.42 -6.42; Ti 1.37 -2.37 -5.12; Ti -0.57 0.98 -2.55; Ti -0.55 0.95 -7.66; Si 0.77 -1.33 -2.65; Si 0.78 -1.35 -7.62"}}], "run_times": ["rev-vdW-DF2 single points on a crystal at several volumes in VASP, 3 runs (1 to 16 atoms): 353 to 1,258 s each on 16 vCPUs (AMD EPYC, Intel Xeon).", "RPBE single points on a crystal at several volumes in VASP, 3 runs (1 to 16 atoms): 21 to 595 s each on 16 vCPUs (AMD EPYC).", "BEEF-vdW single points on a crystal at several volumes in VASP, 3 runs (1 to 16 atoms): 395 to 1,285 s each on 16 vCPUs (AMD EPYC, Intel Xeon).", "r²SCAN+rVV10 single points on a crystal at several volumes in VASP, 3 runs (1 to 16 atoms): 132 to 1,272 s each on 16 vCPUs (AMD EPYC, Intel Xeon).", "a search with the learned potential PET-MAD, 4 runs (46 atoms): 36 to 41 s each on 16 vCPUs (AMD EPYC, Intel Xeon).", "rev-vdW-DF2 relaxation of a slab in VASP, with the learned potential PET-MAD choosing the steps, 5 runs (46 atoms): 485 to 1,067 s each on 16 vCPUs (AMD EPYC).", "rev-vdW-DF2 single point on a slab in VASP, with Bader's charges by critic2, 4 runs (46 atoms): 578 to 1,152 s each on 16 vCPUs (AMD EPYC, Intel Xeon).", "RPBE, BEEF-vdW and r²SCAN+rVV10 single points on a slab in VASP, 4 runs (46 atoms): 3,505 to 5,245 s each on 16 vCPUs (AMD EPYC, Intel Xeon).", "rev-vdW-DF2 test for spin in VASP, 4 runs (46 atoms): 1,798 to 8,273 s each on 16 vCPUs (AMD EPYC, Intel Xeon)."]}